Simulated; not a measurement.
{"formula": "Ni0.75Zn0.25WO4", "space_group": "P2/c", "property": "random alloy", "of": {"alloy": "Ni1-xZnxWO4", "x": 0.25}, "method": {"name": "r²SCAN+U (U = 2.4 eV on Ni and 3 eV on W) on a special quasirandom cell of 96 atoms, at 0 K and without the entropy of mixing; the gap is HSE06's without spin–orbit coupling, from that cell's highest filled level to its lowest empty one", "program": "The DFT code, and icet 4.0 for the arrangement", "known_error": "In our tests on 44 magnetic insulators of 3d metals, HSE06 missed the measured gap, mostly an edge of absorption, by 0.7 eV on average, and was usually too wide."}, "notes": ["The gap is that of one small arrangement, whose outermost levels may lie on a few atoms, so it can differ in a larger cell.", "In our tests two codes' mixing energies differed by up to 1.3 meV per atom, which here would be 0.04 eV in the interaction parameter.", "r²SCAN+U can choose the wrong magnetic order for an end member, or give one to a crystal that really has none.", "The cell holds only 4 Zn atoms, so it is a rough stand-in for a random alloy.", "The distances are means over each shared site's 6 nearest atoms.", "The formation energy is relative to Ni's fitted energy, hcp Zn, W's fitted energy and O₂'s fitted energy."], "values": {"band_gap_eV": 4.1, "mixing_energy_meV_per_atom": 0.5, "interaction_parameter_eV_per_shared_site": 0.016, "formation_energy_eV_per_atom": -1.976, "net_spin_moment_μB_per_atom": 0.0, "mean_sizes_of_spin_moments_in_atomic_spheres_μB": {"Ni": 1.71}, "density_g_per_cm3": 7.91, "volume_Å3_per_atom": 10.78, "volume_above_vegards_law_percent": 0.0, "mean_nearest_neighbour_distances_Å": {"Ni–O": 2.07, "Zn–O": 2.09}}, "structure": {"cell": {"a": 4.627, "b": 5.682, "c": 4.919, "beta": 90.1}, "sites": [[{"Ni": 0.75, "Zn": 0.25}, "2e", 0, 0.1629, 0.25], ["W", "2f", 0.5, 0.6806, 0.25], ["O", "4g", 0.2424, 0.1229, 0.597], ["O", "4g", 0.2816, 0.3924, 0.0672]], "relaxed_in": "r²SCAN+U", "starting_structure": "one between the relaxed NiWO4 and ZnWO4, both begun in the structure of NiWO4, which is a measured one from the Crystallography Open Database"}, "ground_state": {"method": "r²SCAN+U", "program": "dft", "energy_above_hull_meV_per_atom": 1}, "notes_on_the_results": {"notes": ["The cell's spins were started in the antiferromagnetic order that was found for NiWO4. No other start was tried, so a lower state may exist, and a real alloy's spins may be disordered. The mixing energy is taken from each end member's own lowest state, which for ZnWO4 has no moments.", "The structure is the supercell's average, in NiWO4's symmetry, and the atoms lie up to 0.08 Å from its sites. A learned potential took the relaxation's first steps, and DFT finished it."]}, "run_times": {"this_property": ["r²SCAN+U single point, 15 runs: from 8 s (12 atoms, 72 k-points, light settings) to 84 s (24 atoms, 150 k-points, spin-polarised) on 4 vCPUs, summing to 5.2 min.", "r²SCAN+U single point, 6 runs (24 atoms, spin-polarised, light settings): from 7 s (36 k-points) to 10 s (45 k-points) on 16 vCPUs (AMD EPYC), summing to 53 s.", "r²SCAN+U relaxation (12 atoms, 72 k-points, spin-polarised, 7 steps): 41 s on 4 vCPUs (Intel Xeon Platinum 8488C).", "r²SCAN+U single point with band energies, 3 runs (24 atoms, spin-polarised): from 61 s (150 k-points, bands at 26 k-points) to 69 s (24 k-points, bands at 15 k-points) on 4 vCPUs, summing to 3.3 min.", "r²SCAN+U+SOC single point with band energies (24 atoms, 24 k-points, bands at 15 k-points): 99 s on 16 vCPUs (AMD EPYC).", "The learned potential PET-MAD, first guess at the structure, which DFT may not use (12 atoms): 12 s on 4 vCPUs (AMD EPYC).", "r²SCAN+U single point, 2 runs (12 atoms): 13 s (72 k-points, spin-polarised) and 15 s (300 k-points) on 4 vCPUs (AMD EPYC).", "r²SCAN+U single point (96 atoms, 4×4×4 k-mesh, spin-polarised): 7.6 min on 16 vCPUs (AMD EPYC).", "r²SCAN+U relaxation (12 atoms, 72 k-points, 6 steps): 15 s on 4 vCPUs (AMD EPYC).", "r²SCAN+U relaxation (96 atoms, 12 k-points, spin-polarised, 7 steps): 3.6 min on 16 vCPUs (AMD EPYC).", "r²SCAN+U single point with band energies, 5 runs: from 7 s (12 atoms, 300 k-points, bands at 49 k-points) to 11 min (96 atoms, 4×4×4 k-mesh, bands at 36 k-points, spin-polarised) on 16 vCPUs (AMD EPYC), summing to 28 min.", "The learned potential PET-OMat, relaxations of the shaken end members, with the choice of their supercell (96 atoms): 50 s on 4 vCPUs (AMD EPYC).", "icet and the learned potential PET-OMat, search for a special quasirandom structure, and its relaxation to start DFT from (96 atoms): 46 s on 4 vCPUs (AMD EPYC).", "HSE06 single point with band energies (96 atoms, 8 k-points, bands at 1 k-point, spin-polarised): 4.2 min on 32 vCPUs (AMD EPYC).", "Together these used 14 vCPU-hours.", "Of these, the runs added for a random alloy's supercell (methods run: r²SCAN+U, a learned potential, HSE06) used 14 vCPU-hours.", "A calculation may also rest on runs that weren't added for it.", "Its runs, timed or not, include those on its pure end members."]}}